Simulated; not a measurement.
{"formula": "Co3CuAl4", "space_group": "P4/mmm", "property": "magnetic ordering temperature, exchange couplings and magnons", "method": {"name": "r²SCAN linear response, with a classical Monte Carlo", "program": "The DFT code and UppASD 6.0.2"}, "notes": ["The spins are turned slightly, with all the electrons free to relax, and the energy is mapped on E = −Σ J e·e over pairs of unit vectors, so a positive J favours parallel spins.", "The model leaves out anisotropy, which can hold a collinear order against a small gain.", "The Curie–Weiss temperature is much rougher than an ordering temperature, and can have the wrong sign where couplings compete.", "A coupling's neighbours are the number of such pairs that an atom of its first site has, on average.", "An element's sites are numbered as they come in the structure.", "The remaining notes are on the crystal's structure and ground state.", "r²SCAN puts the magnetic metals Cr, Fe and Co too low in energy beside many of their compounds, so one that has been made can seem unstable, most of all where that element is among its competing phases.", "r²SCAN can give a metal moments that are too large, or that the real one lacks, and can choose the wrong order."], "caution": "Some of these results are doubtful; see the notes after them.", "structure": {"cell": {"a": 2.841, "c": 11.66}, "sites": [["Co", "1a", 0, 0, 0], ["Co", "2g", 0, 0, 0.2448], ["Cu", "1b", 0, 0, 0.5], ["Al", "2h", 0.5, 0.5, 0.1215], ["Al", "2h", 0.5, 0.5, 0.3637]], "relaxed_in": "r²SCAN", "starting_structure": "a calculated one from the Alexandria database"}, "values": {"neel_temperature_K": null, "mean_field_temperature_K": null, "curie_weiss_temperature_K": -22, "model_keeps_the_order": false, "magnon_bandwidth_meV": null, "mean_spins_with_what_they_induce_μB": {"Co1": 0.42, "Co2": 0.52}, "chief_couplings": [{"pair": "Co1–Co1", "distance_Å": 2.84, "neighbours": 2, "spins": "parallel", "J_meV": 3.5}, {"pair": "Co1–Co1", "distance_Å": 2.84, "neighbours": 2, "spins": "opposed", "J_meV": 1.6}, {"pair": "Co1–Co1", "distance_Å": 4.02, "neighbours": 4, "spins": "opposed", "J_meV": -5.7}, {"pair": "Co2–Co2", "distance_Å": 2.84, "neighbours": 4, "spins": "half opposed", "J_meV": 10.0}, {"pair": "Co2–Co2", "distance_Å": 4.02, "neighbours": 4, "spins": "opposed", "J_meV": -6.3}, {"pair": "Co2–Co2", "distance_Å": 5.68, "neighbours": 2, "spins": "parallel", "J_meV": 6.1}, {"pair": "Co2–Co2", "distance_Å": 5.68, "neighbours": 2, "spins": "parallel", "J_meV": 4.3}, {"pair": "Co2–Co2", "distance_Å": 5.71, "neighbours": 1, "spins": "parallel", "J_meV": 7.4}, {"pair": "Co2–Co2", "distance_Å": 6.59, "neighbours": 2, "spins": "opposed", "J_meV": -1.8}, {"pair": "Co2–Co2", "distance_Å": 6.59, "neighbours": 2, "spins": "parallel", "J_meV": -1.0}, {"pair": "Co1–Co2", "distance_Å": 2.86, "neighbours": 2, "spins": "parallel", "J_meV": 5.2}, {"pair": "Co1–Co2", "distance_Å": 4.03, "neighbours": 8, "spins": "half opposed", "J_meV": -4.7}]}, "ground_state": {"method": "r²SCAN", "program": "dft", "energy_above_hull_meV_per_atom": 5, "magnetic_order": "antiferromagnetic"}, "notes_on_the_results": {"notes": ["In this calculation it is a metal.", "All of one atom's couplings add up to: Co1 +58.9, Co2 +60.7 meV. In such a sum each counts as positive where it favours this order. The model fades them out between 12 and 24 Å, and each sum is of the faded ones, though the chief couplings are given whole. Couplings that aren't listed change these sums markedly. Pairs that the crystal's symmetry relates have different couplings in this order, which no Heisenberg model on a rigid lattice would give. One cause may be that the order strains the cell, so that the pairs' lengths differ from those listed by up to 0.06 Å. The couplings are therefore averaged, and then add up to: Co1 +49.9, Co2 +62.4 meV. In the model, parallel spins lie 35 meV per spin above this order, with the structure held.", "Cooled in UppASD, the model ends in a spiral or canted state, 0.36 meV per spin below this order. That gain is 1.2% of the cooled state's energy. In that state the Co2–Co2 pairs at 2.84 Å that are opposed in this order have a mean cosine of +0.44, and the Co2–Co2 pairs at 4.02 Å that are opposed in this order have a mean cosine of +0.44. That is for the averaged couplings. With those that were calculated, a small turn lowers this order's energy.", "In a classical Monte Carlo (UppASD) the cooled state orders at 178 K, against 243 K in mean field. Since that state isn't the collinear order that was calculated, neither of its temperatures is given as a value. Couplings from small turns may not hold so far from the calculated order, so they suggest only that turning some spins would lower it. Moments this small change their size as they turn, which the model leaves out, so the temperatures may be wrong by a factor of two or more.", "The response is on a k-mesh of 486 points, with a smearing of 0.1 eV.", "A metal's distant couplings converge slowly. In our test on 142 metals of up to 16 atoms, by the force theorem, a k-mesh 1.5 times as fine, with the couplings faded out by 36 Å, changed the mean-field temperature by a median 1%. It changed those stiffnesses and magnon speeds that we would give as values by a median 3%, and one in ten by over 14%, and it reversed the order's stability against small turns in 9 of the metals.", "The remaining notes are on the crystal's structure and ground state.", "In its magnetic order, a distortion strains the crystal by up to 1.0%, which is averaged out in the structure that is given."]}, "run_times": {"this_property": ["r²SCAN single point (16 atoms, 80 k-points, spin-polarised, light settings): 14 s on 4 vCPUs (AMD EPYC).", "r²SCAN single point with exchange couplings (16 atoms, 486 k-points, spin-polarised): 8.2 min on 16 vCPUs (Intel Xeon).", "UppASD, classical Heisenberg Monte Carlo temperature scan with the model's ground state (6 spins and 5,532 couplings per cell, supercells of some thousands of spins): 12 min on 4 vCPUs (AMD EPYC).", "Together these used 3.0 vCPU-hours."]}}